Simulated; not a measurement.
{"series": "Core levels after adsorption of ZrCp(NMe2)3 on monoclinic ZrO₂(-111)", "what_changes": "how the surface is ended", "about": "These values are gathered from the members' own records, and the series may have further members that aren't given here. A pair of members is compared in the methods that have both. The methods disagree on it if two put it in opposite orders, each by more than any stated margin, and it's otherwise too close to tell if one is within that margin. Signs are counted likewise. A percentage is null where the mean size is within the margin. Agreement between methods doesn't show that they're right.", "quantities": [{"quantity": "Zr 3d5/2 binding energy from the clean face's vacuum level, in eV", "methods_and_checks": ["Plane-wave PAW DFT in VASP 6.6.1, as the difference of total energies with and without a core hole, corrected on a surface for the hole's periodic images. Each functional takes the same structure, which r²SCAN+rVV10 in our DFT code relaxed, mostly from a learned potential's proposal. Each element's binding energies are tied to one measured line, so the functionals' agreement on their size shows little, and it's their changes between members that test them. The runs have a frozen core, and on our test molecules r²SCAN's 2p shifts of Al, Si, P and S were on average 6 to 7% larger than all-electron PySCF's, by up to 0.6 eV, and some metals' were off by as large a share or more. A small shift whose initial- and final-state parts nearly cancel can be off by a larger one. A member with unlike atoms of an element gives the sort that its note names. Unless the quantity names an element, that atom can be of another element from one member to the next, as the one that binds comes first. Outside metals each face has its own zero, its vacuum level, so a change of binding energy between faces includes that of their potentials, and spectra wouldn't show it as it stands. Members can differ in their site and coverage, and their own records have the known errors."], "members": [{"member": "bare monoclinic ZrO₂(-111)", "note": "3d5/2 of Zr in ZrCp(NMe2)3, bonded to 3 N, H and 5 C, and to O of the surface; its own record has a doubt; its sort is unchecked against measurements", "r²SCAN": 186.84, "HSE06": 186.85, "PBEsol": 186.53}, {"member": "hydroxylated monoclinic ZrO₂(-111), with 4.5 bridging OH per nm²", "note": "3d5/2 of Zr in ZrCp(NMe2)3, bonded to 3 N and 2 C, and to 2 O of the surface; its own record has a doubt; its sort is unchecked against measurements", "r²SCAN": 185.69, "HSE06": 185.72, "PBEsol": 185.38}], "agreement": {"margin": 0.1, "all methods": {"on_each_member's_sign": {"agree": 2, "disagree": 0}, "on_each_pair's_order": {"agree": 1, "disagree": 0}}, "HSE06 against r²SCAN": {"on_each_member's_sign": {"agree": 2, "disagree": 0}, "on_each_pair's_order": {"agree": 1, "disagree": 0}, "mean_difference": 0.02, "mean_absolute_difference_as_percent_of_the_mean_size": 0.0, "mean_absolute_difference_in_changes_between_members_as_percent_of_their_mean_size": 1.7}, "PBEsol against r²SCAN": {"on_each_member's_sign": {"agree": 2, "disagree": 0}, "on_each_pair's_order": {"agree": 1, "disagree": 0}, "mean_difference": -0.31, "mean_absolute_difference_as_percent_of_the_mean_size": 0.2, "mean_absolute_difference_in_changes_between_members_as_percent_of_their_mean_size": 0.0}}}, {"quantity": "shift from free ZrCp(NMe2)3's Zr bonded to 3 N and 5 C, in eV", "methods_and_checks": ["Plane-wave PAW DFT in VASP 6.6.1, as the difference of total energies with and without a core hole, corrected on a surface for the hole's periodic images. Each functional takes the same structure, which r²SCAN+rVV10 in our DFT code relaxed, mostly from a learned potential's proposal. Each element's binding energies are tied to one measured line, so the functionals' agreement on their size shows little, and it's their changes between members that test them. The runs have a frozen core, and on our test molecules r²SCAN's 2p shifts of Al, Si, P and S were on average 6 to 7% larger than all-electron PySCF's, by up to 0.6 eV, and some metals' were off by as large a share or more. A small shift whose initial- and final-state parts nearly cancel can be off by a larger one. A member with unlike atoms of an element gives the sort that its note names. Unless the quantity names an element, that atom can be of another element from one member to the next, as the one that binds comes first. Outside metals each face has its own zero, its vacuum level, so a change of binding energy between faces includes that of their potentials, and spectra wouldn't show it as it stands. Members can differ in their site and coverage, and their own records have the known errors."], "members": [{"member": "bare monoclinic ZrO₂(-111)", "note": "3d5/2 of Zr in ZrCp(NMe2)3, bonded to 3 N, H and 5 C, and to O of the surface; counted from free ZrCp(NMe2)3's Zr bonded to 3 N and 5 C; its own record has a doubt; its sort is unchecked against measurements", "r²SCAN": 1.38, "HSE06": 1.45, "PBEsol": 1.34}, {"member": "hydroxylated monoclinic ZrO₂(-111), with 4.5 bridging OH per nm²", "note": "3d5/2 of Zr in ZrCp(NMe2)3, bonded to 3 N and 2 C, and to 2 O of the surface; counted from free ZrCp(NMe2)3's Zr bonded to 3 N and 5 C; its own record has a doubt; its sort is unchecked against measurements", "r²SCAN": 0.23, "HSE06": 0.33, "PBEsol": 0.19}], "agreement": {"margin": 0.1, "all methods": {"on_each_member's_sign": {"agree": 2, "disagree": 0}, "on_each_pair's_order": {"agree": 1, "disagree": 0}}, "HSE06 against r²SCAN": {"on_each_member's_sign": {"agree": 2, "disagree": 0}, "on_each_pair's_order": {"agree": 1, "disagree": 0}, "mean_difference": 0.085, "mean_absolute_difference_as_percent_of_the_mean_size": 10.6, "mean_absolute_difference_in_changes_between_members_as_percent_of_their_mean_size": 2.6}, "PBEsol against r²SCAN": {"on_each_member's_sign": {"agree": 2, "disagree": 0}, "on_each_pair's_order": {"agree": 1, "disagree": 0}, "mean_difference": -0.04, "mean_absolute_difference_as_percent_of_the_mean_size": 5.0, "mean_absolute_difference_in_changes_between_members_as_percent_of_their_mean_size": 0.0}}}, {"quantity": "N 1s binding energy from the clean face's vacuum level, in eV", "methods_and_checks": ["Plane-wave PAW DFT in VASP 6.6.1, as the difference of total energies with and without a core hole, corrected on a surface for the hole's periodic images. Each functional takes the same structure, which r²SCAN+rVV10 in our DFT code relaxed, mostly from a learned potential's proposal. Each element's binding energies are tied to one measured line, so the functionals' agreement on their size shows little, and it's their changes between members that test them. The runs have a frozen core, and on our test molecules r²SCAN's 2p shifts of Al, Si, P and S were on average 6 to 7% larger than all-electron PySCF's, by up to 0.6 eV, and some metals' were off by as large a share or more. A small shift whose initial- and final-state parts nearly cancel can be off by a larger one. A member with unlike atoms of an element gives the sort that its note names. Unless the quantity names an element, that atom can be of another element from one member to the next, as the one that binds comes first. Outside metals each face has its own zero, its vacuum level, so a change of binding energy between faces includes that of their potentials, and spectra wouldn't show it as it stands. Members can differ in their site and coverage, and their own records have the known errors."], "members": [{"member": "bare monoclinic ZrO₂(-111)", "note": "1s of N in ZrCp(NMe2)3, bonded to 2 C and Zr, and to Zr of the surface; its own record has a doubt; its sort is unchecked against measurements", "r²SCAN": 403.27, "HSE06": 403.37, "PBEsol": 403.45}, {"member": "hydroxylated monoclinic ZrO₂(-111), with 4.5 bridging OH per nm²", "note": "1s of N in ZrCp(NMe2)3, bonded to 2 C and Zr, and to Zr of the surface; its own record has a doubt; its sort is unchecked against measurements", "r²SCAN": 402.48, "HSE06": 402.56, "PBEsol": 402.66}], "agreement": {"margin": 0.1, "all methods": {"on_each_member's_sign": {"agree": 2, "disagree": 0}, "on_each_pair's_order": {"agree": 1, "disagree": 0}}, "HSE06 against r²SCAN": {"on_each_member's_sign": {"agree": 2, "disagree": 0}, "on_each_pair's_order": {"agree": 1, "disagree": 0}, "mean_difference": 0.09, "mean_absolute_difference_as_percent_of_the_mean_size": 0.0, "mean_absolute_difference_in_changes_between_members_as_percent_of_their_mean_size": 2.5}, "PBEsol against r²SCAN": {"on_each_member's_sign": {"agree": 2, "disagree": 0}, "on_each_pair's_order": {"agree": 1, "disagree": 0}, "mean_difference": 0.18, "mean_absolute_difference_as_percent_of_the_mean_size": 0.0, "mean_absolute_difference_in_changes_between_members_as_percent_of_their_mean_size": 0.0}}}, {"quantity": "shift from free ZrCp(NMe2)3's N bonded to 2 C and Zr, in eV", "methods_and_checks": ["Plane-wave PAW DFT in VASP 6.6.1, as the difference of total energies with and without a core hole, corrected on a surface for the hole's periodic images. Each functional takes the same structure, which r²SCAN+rVV10 in our DFT code relaxed, mostly from a learned potential's proposal. Each element's binding energies are tied to one measured line, so the functionals' agreement on their size shows little, and it's their changes between members that test them. The runs have a frozen core, and on our test molecules r²SCAN's 2p shifts of Al, Si, P and S were on average 6 to 7% larger than all-electron PySCF's, by up to 0.6 eV, and some metals' were off by as large a share or more. A small shift whose initial- and final-state parts nearly cancel can be off by a larger one. A member with unlike atoms of an element gives the sort that its note names. Unless the quantity names an element, that atom can be of another element from one member to the next, as the one that binds comes first. Outside metals each face has its own zero, its vacuum level, so a change of binding energy between faces includes that of their potentials, and spectra wouldn't show it as it stands. Members can differ in their site and coverage, and their own records have the known errors."], "members": [{"member": "bare monoclinic ZrO₂(-111)", "note": "1s of N in ZrCp(NMe2)3, bonded to 2 C and Zr, and to Zr of the surface; counted from free ZrCp(NMe2)3's N bonded to 2 C and Zr (the mean of 3 such atoms, at 402.79 eV in r²SCAN, which lie from 402.59 to 402.92); its own record has a doubt; its sort is unchecked against measurements", "r²SCAN": 0.48, "HSE06": 0.56, "PBEsol": 0.46}, {"member": "hydroxylated monoclinic ZrO₂(-111), with 4.5 bridging OH per nm²", "note": "1s of N in ZrCp(NMe2)3, bonded to 2 C and Zr, and to Zr of the surface; counted from free ZrCp(NMe2)3's N bonded to 2 C and Zr (the mean of 3 such atoms, at 402.79 eV in r²SCAN, which lie from 402.59 to 402.92); its own record has a doubt; its sort is unchecked against measurements", "r²SCAN": -0.31, "HSE06": -0.25, "PBEsol": -0.33}], "agreement": {"margin": 0.1, "all methods": {"on_each_member's_sign": {"agree": 2, "disagree": 0}, "on_each_pair's_order": {"agree": 1, "disagree": 0}}, "HSE06 against r²SCAN": {"on_each_member's_sign": {"agree": 2, "disagree": 0}, "on_each_pair's_order": {"agree": 1, "disagree": 0}, "mean_difference": 0.07, "mean_absolute_difference_as_percent_of_the_mean_size": 17.7, "mean_absolute_difference_in_changes_between_members_as_percent_of_their_mean_size": 2.5}, "PBEsol against r²SCAN": {"on_each_member's_sign": {"agree": 2, "disagree": 0}, "on_each_pair's_order": {"agree": 1, "disagree": 0}, "mean_difference": -0.02, "mean_absolute_difference_as_percent_of_the_mean_size": 5.1, "mean_absolute_difference_in_changes_between_members_as_percent_of_their_mean_size": 0.0}}}, {"quantity": "C 1s binding energy from the clean face's vacuum level, in eV", "methods_and_checks": ["Plane-wave PAW DFT in VASP 6.6.1, as the difference of total energies with and without a core hole, corrected on a surface for the hole's periodic images. Each functional takes the same structure, which r²SCAN+rVV10 in our DFT code relaxed, mostly from a learned potential's proposal. Each element's binding energies are tied to one measured line, so the functionals' agreement on their size shows little, and it's their changes between members that test them. The runs have a frozen core, and on our test molecules r²SCAN's 2p shifts of Al, Si, P and S were on average 6 to 7% larger than all-electron PySCF's, by up to 0.6 eV, and some metals' were off by as large a share or more. A small shift whose initial- and final-state parts nearly cancel can be off by a larger one. A member with unlike atoms of an element gives the sort that its note names. Unless the quantity names an element, that atom can be of another element from one member to the next, as the one that binds comes first. Outside metals each face has its own zero, its vacuum level, so a change of binding energy between faces includes that of their potentials, and spectra wouldn't show it as it stands. Members can differ in their site and coverage, and their own records have the known errors."], "members": [{"member": "bare monoclinic ZrO₂(-111)", "note": "1s of C in ZrCp(NMe2)3, bonded to 3 H and N; its own record has a doubt; its sort is unchecked against measurements", "r²SCAN": 290.59, "HSE06": 290.65, "PBEsol": 290.55}, {"member": "hydroxylated monoclinic ZrO₂(-111), with 4.5 bridging OH per nm²", "note": "1s of C in ZrCp(NMe2)3, bonded to 3 H and N; its own record has a doubt; its sort is unchecked against measurements", "r²SCAN": 289.67, "HSE06": 289.7, "PBEsol": 289.63}], "agreement": {"margin": 0.1, "all methods": {"on_each_member's_sign": {"agree": 2, "disagree": 0}, "on_each_pair's_order": {"agree": 1, "disagree": 0}}, "HSE06 against r²SCAN": {"on_each_member's_sign": {"agree": 2, "disagree": 0}, "on_each_pair's_order": {"agree": 1, "disagree": 0}, "mean_difference": 0.045, "mean_absolute_difference_as_percent_of_the_mean_size": 0.0, "mean_absolute_difference_in_changes_between_members_as_percent_of_their_mean_size": 3.3}, "PBEsol against r²SCAN": {"on_each_member's_sign": {"agree": 2, "disagree": 0}, "on_each_pair's_order": {"agree": 1, "disagree": 0}, "mean_difference": -0.04, "mean_absolute_difference_as_percent_of_the_mean_size": 0.0, "mean_absolute_difference_in_changes_between_members_as_percent_of_their_mean_size": 0.0}}}, {"quantity": "shift from free ZrCp(NMe2)3's C bonded to 3 H and N, in eV", "methods_and_checks": ["Plane-wave PAW DFT in VASP 6.6.1, as the difference of total energies with and without a core hole, corrected on a surface for the hole's periodic images. Each functional takes the same structure, which r²SCAN+rVV10 in our DFT code relaxed, mostly from a learned potential's proposal. Each element's binding energies are tied to one measured line, so the functionals' agreement on their size shows little, and it's their changes between members that test them. The runs have a frozen core, and on our test molecules r²SCAN's 2p shifts of Al, Si, P and S were on average 6 to 7% larger than all-electron PySCF's, by up to 0.6 eV, and some metals' were off by as large a share or more. A small shift whose initial- and final-state parts nearly cancel can be off by a larger one. A member with unlike atoms of an element gives the sort that its note names. Unless the quantity names an element, that atom can be of another element from one member to the next, as the one that binds comes first. Outside metals each face has its own zero, its vacuum level, so a change of binding energy between faces includes that of their potentials, and spectra wouldn't show it as it stands. Members can differ in their site and coverage, and their own records have the known errors."], "members": [{"member": "bare monoclinic ZrO₂(-111)", "note": "1s of C in ZrCp(NMe2)3, bonded to 3 H and N; counted from free ZrCp(NMe2)3's C bonded to 3 H and N; its own record has a doubt; its sort is unchecked against measurements", "r²SCAN": -0.22, "HSE06": -0.16, "PBEsol": -0.25}, {"member": "hydroxylated monoclinic ZrO₂(-111), with 4.5 bridging OH per nm²", "note": "1s of C in ZrCp(NMe2)3, bonded to 3 H and N; counted from free ZrCp(NMe2)3's C bonded to 3 H and N; its own record has a doubt; its sort is unchecked against measurements", "r²SCAN": -1.14, "HSE06": -1.11, "PBEsol": -1.17}], "agreement": {"margin": 0.1, "all methods": {"on_each_member's_sign": {"agree": 2, "disagree": 0}, "on_each_pair's_order": {"agree": 1, "disagree": 0}}, "HSE06 against r²SCAN": {"on_each_member's_sign": {"agree": 2, "disagree": 0}, "on_each_pair's_order": {"agree": 1, "disagree": 0}, "mean_difference": 0.045, "mean_absolute_difference_as_percent_of_the_mean_size": 6.6, "mean_absolute_difference_in_changes_between_members_as_percent_of_their_mean_size": 3.3}, "PBEsol against r²SCAN": {"on_each_member's_sign": {"agree": 2, "disagree": 0}, "on_each_pair's_order": {"agree": 1, "disagree": 0}, "mean_difference": -0.03, "mean_absolute_difference_as_percent_of_the_mean_size": 4.4, "mean_absolute_difference_in_changes_between_members_as_percent_of_their_mean_size": 0.0}}}, {"quantity": "shift from free ZrCp(NMe2)3's C bonded to H, 2 C and Zr, in eV", "methods_and_checks": ["Plane-wave PAW DFT in VASP 6.6.1, as the difference of total energies with and without a core hole, corrected on a surface for the hole's periodic images. Each functional takes the same structure, which r²SCAN+rVV10 in our DFT code relaxed, mostly from a learned potential's proposal. Each element's binding energies are tied to one measured line, so the functionals' agreement on their size shows little, and it's their changes between members that test them. The runs have a frozen core, and on our test molecules r²SCAN's 2p shifts of Al, Si, P and S were on average 6 to 7% larger than all-electron PySCF's, by up to 0.6 eV, and some metals' were off by as large a share or more. A small shift whose initial- and final-state parts nearly cancel can be off by a larger one. A member with unlike atoms of an element gives the sort that its note names. Unless the quantity names an element, that atom can be of another element from one member to the next, as the one that binds comes first. Outside metals each face has its own zero, its vacuum level, so a change of binding energy between faces includes that of their potentials, and spectra wouldn't show it as it stands. Members can differ in their site and coverage, and their own records have the known errors."], "members": [{"member": "bare monoclinic ZrO₂(-111)", "note": "1s of C in ZrCp(NMe2)3, bonded to H, 2 C and Zr; counted from free ZrCp(NMe2)3's C bonded to H, 2 C and Zr; its own record has a doubt; its sort is unchecked against measurements", "r²SCAN": 0.27, "HSE06": 0.28, "PBEsol": 0.26}, {"member": "hydroxylated monoclinic ZrO₂(-111), with 4.5 bridging OH per nm²", "note": "1s of C in ZrCp(NMe2)3, bonded to H, 2 C and Zr; counted from free ZrCp(NMe2)3's C bonded to H, 2 C and Zr; its own record has a doubt; its sort is unchecked against measurements", "r²SCAN": -1.54, "HSE06": -1.61, "PBEsol": -1.48}], "agreement": {"margin": 0.1, "all methods": {"on_each_member's_sign": {"agree": 2, "disagree": 0}, "on_each_pair's_order": {"agree": 1, "disagree": 0}}, "HSE06 against r²SCAN": {"on_each_member's_sign": {"agree": 2, "disagree": 0}, "on_each_pair's_order": {"agree": 1, "disagree": 0}, "mean_difference": -0.03, "mean_absolute_difference_as_percent_of_the_mean_size": 4.4, "mean_absolute_difference_in_changes_between_members_as_percent_of_their_mean_size": 4.4}, "PBEsol against r²SCAN": {"on_each_member's_sign": {"agree": 2, "disagree": 0}, "on_each_pair's_order": {"agree": 1, "disagree": 0}, "mean_difference": 0.025, "mean_absolute_difference_as_percent_of_the_mean_size": 3.9, "mean_absolute_difference_in_changes_between_members_as_percent_of_their_mean_size": 3.9}}}, {"quantity": "shift from the substrate's own line, of a surface atom that the species has changed, in eV", "methods_and_checks": ["Plane-wave PAW DFT in VASP 6.6.1, as the difference of total energies with and without a core hole, corrected on a surface for the hole's periodic images. Each functional takes the same structure, which r²SCAN+rVV10 in our DFT code relaxed, mostly from a learned potential's proposal. Each element's binding energies are tied to one measured line, so the functionals' agreement on their size shows little, and it's their changes between members that test them. The runs have a frozen core, and on our test molecules r²SCAN's 2p shifts of Al, Si, P and S were on average 6 to 7% larger than all-electron PySCF's, by up to 0.6 eV, and some metals' were off by as large a share or more. A small shift whose initial- and final-state parts nearly cancel can be off by a larger one. A member with unlike atoms of an element gives the sort that its note names. Unless the quantity names an element, that atom can be of another element from one member to the next, as the one that binds comes first. Outside metals each face has its own zero, its vacuum level, so a change of binding energy between faces includes that of their potentials, and spectra wouldn't show it as it stands. Members can differ in their site and coverage, and their own records have the known errors."], "members": [{"member": "bare monoclinic ZrO₂(-111)", "note": "3d5/2 of surface Zr bonded to 6 O, and to N of the species; its own record has a doubt; its sort is unchecked against measurements", "r²SCAN": -0.02, "HSE06": -0.01, "PBEsol": -0.04}, {"member": "hydroxylated monoclinic ZrO₂(-111), with 4.5 bridging OH per nm²", "note": "3d5/2 of surface Zr bonded to 6 O, and to N of the species; its own record has a doubt; its sort is unchecked against measurements", "r²SCAN": -0.05, "HSE06": -0.02, "PBEsol": -0.05}], "agreement": {"margin": 0.1, "all methods": {"on_each_member's_sign": {"agree": 0, "disagree": 0, "too_close_to_tell": 2}, "on_each_pair's_order": {"agree": 0, "disagree": 0, "too_close_to_tell": 1}}, "HSE06 against r²SCAN": {"on_each_member's_sign": {"agree": 0, "disagree": 0, "too_close_to_tell": 2}, "on_each_pair's_order": {"agree": 0, "disagree": 0, "too_close_to_tell": 1}, "mean_difference": 0.02, "mean_absolute_difference_as_percent_of_the_mean_size": null, "mean_absolute_difference_in_changes_between_members_as_percent_of_their_mean_size": null}, "PBEsol against r²SCAN": {"on_each_member's_sign": {"agree": 0, "disagree": 0, "too_close_to_tell": 2}, "on_each_pair's_order": {"agree": 0, "disagree": 0, "too_close_to_tell": 1}, "mean_difference": -0.01, "mean_absolute_difference_as_percent_of_the_mean_size": null, "mean_absolute_difference_in_changes_between_members_as_percent_of_their_mean_size": null}}}]}